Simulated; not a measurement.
{"formula": "Ba2Mg3AlGe4", "space_group": "P-4m2", "property": "optical response and colour of a metal", "method": {"name": "r²SCAN", "program": "dft", "known_error": "In our tests on 21 metals, its reflectance near 633 nm missed the measured one by 4 percentage points in the median, but by 19 to 28 in copper, TiN and AuAl₂, and in an earlier test by 38 in VN."}, "notes": ["The spectrum is that of independent particles, without local fields or spin–orbit coupling. The free electrons' damping isn't calculated, but taken as 0.1 eV. The transitions between bands are smeared by 0.1 eV, and their lifetimes, which would smooth peaks and dips, are left out.", "A reflectance is a flat surface's at normal incidence, and the colour is that of its mirror reflection in daylight. They and ε are means over polarisations. The film is free-standing and has that mean ε, and the sunlight is AM1.5G. The sphere is far smaller than the wavelength, and a value for a range is a mean over photon energy.", "The lowest plasmon is taken as the first energy at which ε₁ rises through zero with an ε₂ under 2, or under 5 if that zero is sharp. The strongest peak of energy loss can lie far higher. Over 8 eV ε₁ often grazes zero, so the plasmon can be many eV wide, and another zero could have counted. Its energy hasn't been tested against measurement."], "structure": {"cell": {"a": 4.678, "c": 11.046}, "sites": [["Ba", "2g", 0, 0.5, 0.2572], ["Mg", "1a", 0, 0, 0], ["Mg", "2g", 0, 0.5, 0.6236], ["Al", "1b", 0.5, 0.5, 0], ["Ge", "1c", 0.5, 0.5, 0.5], ["Ge", "1d", 0, 0, 0.5], ["Ge", "2g", 0, 0.5, 0.8712]], "relaxed_in": "r²SCAN", "starting_structure": "a calculated one from the Alexandria database"}, "values": {"unscreened_plasma_energy_of_free_electrons_eV": 4.45, "least_unscreened_plasma_energy_over_polarisations_eV": 0.8, "polarisation_of_plasmon_and_onset": "across c", "lowest_plasmon_eV": 12.02, "interband_onset_eV": null, "reflectance_percent": {"450 nm": 54, "550 nm": 44, "633 nm": 42, "650 nm": 42}, "permittivity_at_633_nm": {"ε1": 12, "ε2": 14}, "interband_ε2": {"0.5 eV": 12, "0.75 eV": 8.8, "1 eV": 7.3, "1.25 eV": 8.3, "1.5 eV": 7.7, "2 eV": 15, "3 eV": 21, "5 eV": 6.4}, "colour_CIELAB": {"L*": 73, "a*": 2, "b*": -9, "C*": 9}, "sunlight_absorbed_by_an_opaque_piece_percent": 49, "daylight_through_a_10_nm_film_percent": 26, "width_of_hyperbolic_range_eV": 0.84, "absorption_of_a_small_sphere_in_water_um2_per_um3": {"400 to 700 nm": 10, "700 to 1350 nm": 8.2}, "mean_interband_ε2_from_800_to_2500_nm": 8.4}, "ground_state": {"method": "r²SCAN", "program": "dft", "energy_above_hull_meV_per_atom": 49, "magnetic_order": "none"}, "notes_on_the_results": {"notes": ["The free electrons' plasma energy is 4.45 eV (5.4 across c and 0.8 along c). The plasmon is given for light polarised across c, where the crystal conducts best. That polarisation's ε₁ first rises through zero at 1.51 eV, but with an ε₂ of 8.5 that is too damped to count as a plasmon. The lowest zero that is sharp, or has little loss, is the plasmon at 12.02 eV.", "Up to 8 eV, the mean ε₂ of the transitions between bands has a local peak of 23 at 2.7 eV. For light polarised across c, the ε₂ of the transitions between bands is already over 1 at 0.3 eV, the lowest energy that is looked at, so no onset is given. A clear window, in which it stays under 1 just above the plasmon, is looked for only where the plasmon lies under 5 eV.", "At 633 nm, by axis, ε is 7.0 + 12i across c and 23 + 19i along c. Depending on the polarisation, it reflects 39% across c and 50% along c, a contrast of 11 points.", "Between 0.5 and 5 eV, a small sphere of it in water absorbs with its most prominent peak at 1.44 eV, where its cross-section for each volume is 12 μm² per μm³ and ε is −1.7 + 8.7i for the polarisation that absorbs most. By 5 eV that cross-section has risen further, to 80. The sphere's plasmon needs ε₁ near −3.5 and a small ε₂.", "From 0.3 eV, the lowest energy that is looked at, to 1.14 eV the crystal is hyperbolic: ε₁ is negative for one polarisation and positive for another, and in both larger in size than ε₂. The loss matters least at 0.56 eV, where ε is −84 + 30i across c and 19 + 2.9i along c. Its upper end is set by the negative ε₁, and just beyond it ε is −9.9 + 10i across c."]}, "run_times": {"this_property": ["r²SCAN single point with independent-particle optics (10 atoms, 256 k-points, 128-point k-mesh for the optics, 134 bands, k·p interpolation between the k-points): 2.2 min on 4 vCPUs (AMD EPYC)."]}}